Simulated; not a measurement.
{"formula": "TiFePt2", "space_group": "I4/mmm", "property": "magnetic moments under pressure", "method": {"name": "r²SCAN, from cells of slightly less and more volume with the shape and atoms relaxed, at 0 K", "program": "dft", "known_error": "In our tests of r²SCAN on three strongly magnetic metals, the net moment's fall with pressure was within 12% of the measured one in two of them, but three times too small in YFe₂, and in 29 crystals whose d ln m/d ln V was 1 or more, another meta-GGA found no magnetic order in half, and typically differed by a factor of two in the rest."}, "notes": ["The values leave out spin–orbit coupling.", "The remaining notes are on the crystal's structure and ground state.", "r²SCAN can give a metal moments that are too large, or that the real one lacks, and can choose the wrong order."], "values": {"log_moment_slope_with_log_volume": 0.77, "hydrostatic_bulk_modulus_GPa": 218}, "structure": {"cell": {"a": 3.887, "c": 7.648}, "sites": [["Ti", "2a", 0, 0, 0], ["Fe", "2b", 0, 0, 0.5], ["Pt", "4d", 0, 0.5, 0.25]], "relaxed_in": "r²SCAN", "starting_structure": "a calculated one from the Alexandria database"}, "ground_state": {"method": "r²SCAN", "program": "dft", "energy_above_hull_meV_per_atom": 0, "magnetic_order": "ferromagnetic"}, "notes_on_the_results": {"notes": ["With 2% less and more volume (steps of 0.02 in ln V), and the shape and atoms relaxed, in the same magnetic order, the pressure changes by +4.57 and −4.15 GPa, which is a bulk modulus of 218 GPa. Each 1% of volume changes a by 0.34% and c by 0.31%.", "The integral of the spin density's size, which is 1.04 μB per atom, changes by −1.54% when squeezed and by +1.53% when stretched, so d ln m/d ln V is 0.77. The net moment changes by −0.020 and +0.017 μB per formula unit.", "The remaining notes are on the crystal's structure and ground state.", "An estimate puts this formula's other structure higher. It rests on a stored DFT result in the DFT code's r²SCAN."]}, "run_times": {"this_property": ["r²SCAN relaxation in a fixed cell, 5 runs (4 atoms, 3,456 k-points, spin-polarised, 1 step): 11 to 12 s each on 16 vCPUs (AMD EPYC), summing to 58 s."]}}